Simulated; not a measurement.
{"formula": "BaCu2Ga", "space_group": "R-3m", "property": "shifts of the vibrations at Γ with pressure", "method": {"name": "harmonic modes at Γ, from force constants by perturbation theory in r²SCAN, in cells with 2% less and more volume, with the shape and atoms relaxed", "program": "The DFT code, with our own scripts for the modes and their slopes", "known_error": "In our only test on a metal, Sb, the slope was nearly twice the measured one, while in 14 insulators without moments, half of 62 measured slopes, all under 10 cm⁻¹ per GPa, were met within 0.4."}, "notes": ["A Grüneisen parameter is −d ln ν/d ln V, and a slope is that times the frequency over the bulk modulus, both at zero pressure and 0 K.", "In our tests, two codes' Grüneisen parameters differed by up to 0.15 for lines above 170 cm⁻¹, and mostly by up to 0.4 for those from 90 to 150, and none under 90 was compared. For a line near 90 cm⁻¹ that pressure softens fast, they were −5.9 and −4.4.", "In our tests on 20 non-magnetic metals in r²SCAN, 1.5 times the k-points along each axis changed the highest line's Grüneisen parameter by 3% or less in 18, and by 10 and 14% in the other two.", "The k-points can move a metal's low modes far: in our tests a denser mesh raised one by half in one metal, and made a large imaginary one real in another."], "caution": "Some of these results are doubtful; see the notes after them.", "structure": {"cell": {"a": 4.276, "c": 17.022}, "sites": [["Ba", "3a", 0, 0, 0], ["Cu", "6c", 0, 0, 0.1852], ["Ga", "3b", 0, 0, 0.5]], "relaxed_in": "r²SCAN", "starting_structure": "a calculated one from the Materials Project"}, "values": {"highest_mode_slope_cm-1_per_GPa": 6.1, "highest_mode_gruneisen_parameter": 1.54, "least_gruneisen_parameter_of_modes_from_50_cm-1": 1.0, "modes": [{"frequency_cm-1": 51, "symmetry": "Eu", "allowed_in": "infrared", "gruneisen_parameter": 2.4, "slope_cm-1_per_GPa": 2.3, "kinetic_energy_and_motion": "Ba 59%, Cu 29%"}, {"frequency_cm-1": 76, "symmetry": "A2u", "allowed_in": "infrared", "gruneisen_parameter": 1.5, "slope_cm-1_per_GPa": 2.1, "kinetic_energy_and_motion": "Ga 78%, Ba 15%"}, {"frequency_cm-1": 124, "symmetry": "A1g", "allowed_in": "Raman", "gruneisen_parameter": 1.0, "slope_cm-1_per_GPa": 2.4, "kinetic_energy_and_motion": "Cu 100%"}, {"frequency_cm-1": 127, "symmetry": "A2u", "allowed_in": "infrared", "gruneisen_parameter": 1.9, "slope_cm-1_per_GPa": 4.3, "kinetic_energy_and_motion": "Cu 56%, Ba 44%"}, {"frequency_cm-1": 185, "symmetry": "Eg", "allowed_in": "Raman", "gruneisen_parameter": 1.44, "slope_cm-1_per_GPa": 4.9, "kinetic_energy_and_motion": "Cu 100%"}, {"frequency_cm-1": 215, "symmetry": "Eu", "allowed_in": "infrared", "gruneisen_parameter": 1.54, "slope_cm-1_per_GPa": 6.1, "kinetic_energy_and_motion": "Ga 67%, Cu 33%"}], "bulk_modulus_GPa": 54, "percent_change_of_axes_for_1_percent_of_volume": {"a": 0.26, "c": 0.48}}, "ground_state": {"method": "r²SCAN", "program": "dft", "energy_above_hull_meV_per_atom": 5, "magnetic_order": "none"}, "notes_on_the_results": {"notes": ["If it's really a metal, free electrons largely hide the infrared lines.", "A separate calculation of its harmonic spectrum, by frozen waves, found no imaginary mode at its own wavevectors."]}, "run_times": {"this_property": ["r²SCAN relaxation in a fixed cell, 5 runs (4 atoms, 2,560 k-points): from 10 s (1 step) to 13 s (3 steps) on 16 vCPUs (AMD EPYC), summing to 59 s.", "r²SCAN DFPT Γ-point phonons with their ground state, 3 runs (4 atoms, 2,560 k-points): 3.0 to 5.5 min each on 16 vCPUs (AMD EPYC), summing to 14 min.", "Together these used 3.9 vCPU-hours."]}}